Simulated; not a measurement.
{"formula": "CaMg2SbN", "space_group": "P4/mmm", "property": "band gap under pressure", "method": {"name": "r²SCAN, from cells of slightly less and more volume with the shape and atoms relaxed, at 0 K", "program": "dft", "known_error": "In our tests of r²SCAN on nine mostly stiff crystals without moments, the gap's dE/d ln V was on average 1.0 eV from the measured one and its dE/dP 7 meV per GPa, though a soft crystal's error per GPa can be many times that."}, "notes": ["The remaining notes are on the crystal's structure and ground state.", "The ground state's two gaps alone don't show whether spin–orbit coupling has inverted the bands.", "With spin–orbit coupling a gap in r²SCAN is usually too narrow, unless the bands are inverted, so it needn't be nearer the real one than the gap without."], "caution": "Some of these results are doubtful; see the notes after them.", "structure": {"cell": {"a": 4.39, "c": 4.815}, "sites": [["Ca", "1a", 0, 0, 0], ["Mg", "2e", 0, 0.5, 0.5], ["Sb", "1c", 0.5, 0.5, 0], ["N", "1b", 0, 0, 0.5]], "relaxed_in": "r²SCAN", "starting_structure": "a calculated one from the Alexandria database"}, "values": {"gap_slope_with_pressure_meV_per_GPa": null, "gap_slope_with_log_volume_eV": null, "least_direct_gap_slope_with_log_volume_eV": null, "hydrostatic_bulk_modulus_GPa": 75.3}, "ground_state": {"method": "r²SCAN", "program": "dft", "energy_above_hull_meV_per_atom": 85, "band_gap_eV": 0.48, "band_gap_with_spin_orbit_eV": 0.31, "magnetic_order": "none"}, "notes_on_the_results": {"notes": ["With 2% less and more volume (steps of 0.02 in ln V), and the shape and atoms relaxed, the pressure changes by +1.57 and −1.45 GPa, which is a bulk modulus of 75.3 GPa. Each 1% of volume changes a by 0.31% and c by 0.37%.", "The r²SCAN gap changes by −44 meV when squeezed and by +29 meV when stretched. Those make no single slope. The squeezed side alone gives a dE/d ln V of 2.18 eV and the stretched side 1.45, and neither counts as a result.", "The least direct gap changes by −44 meV when squeezed and by +29 meV when stretched. Those make no single slope. The squeezed side alone gives a dE/d ln V of 2.18 eV and the stretched side 1.45, and neither counts as a result.", "Spin–orbit coupling may invert the bands, and these values, which leave it out, could then be far off.", "The remaining notes are on the crystal's structure and ground state.", "In r²SCAN, a gap as narrow as this crystal's is often half the real one, or less."]}, "run_times": {"this_property": ["r²SCAN relaxation in a fixed cell, 5 runs (5 atoms, 392 k-points, 1 step): 7 to 8 s each on 4 vCPUs (Intel Xeon), summing to 36 s.", "r²SCAN single point with band energies, 3 runs (5 atoms, 250 k-points, bands at 42 k-points): 6 to 7 s each on 4 vCPUs, summing to 20 s.", "Together these used 3.7 vCPU-minutes."]}}